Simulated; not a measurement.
{"formula": "YHfZn17", "space_group": "R3m", "property": "plasma frequency and Fermi velocity", "method": {"name": "r²SCAN", "program": "The DFT code and BoltzTraP2 26.3.1", "known_error": "In our tests on 28 metals, its plasma frequencies missed the measured ones by 13% in the median and were mostly too high, most of all in the magnets Fe and FeSn, at 1.7 and 2.6 times the measured."}, "notes": ["BoltzTraP2 interpolated the bands from 1794 irreducible k-points. The sums over the Fermi surface are at 300 K, without spin–orbit coupling. The plasma frequency is Drude's, unscreened. All electrons are taken to have one mean free path λ, which isn't calculated. Correlations that make electrons heavier are left out."], "values": {"plasma_frequency_eV": 4.03, "rms_fermi_velocity_1e5_m_per_s": 7.07, "resistivity_times_mean_free_path_1e-16_ohm_m2": 22.4, "lowest_plasma_frequency_eV": 3.98, "highest_plasma_frequency_eV": 4.14, "resistivity_times_mean_free_path_along_best_axis_1e-16_ohm_m2": 22.3, "resistivity_times_mean_free_path_along_worst_axis_1e-16_ohm_m2": 22.5}, "structure": {"cell": {"a": 8.763, "c": 12.851}, "sites": [["Y", "3a", 0, 0, -0.0005], ["Hf", "3a", 0, 0, 0.3322], ["Zn", "3a", 0, 0, 0.5599], ["Zn", "3a", 0, 0, 0.7601], ["Zn", "9b", 0.1662, 0.8338, 0.1482], ["Zn", "9b", 0.17, 0.83, 0.4992], ["Zn", "9b", 0.1765, 0.8235, 0.8452], ["Zn", "18c", 0.0355, 0.3658, 0.331]], "relaxed_in": "r²SCAN", "starting_structure": "a calculated one from the Alexandria database"}, "ground_state": {"method": "r²SCAN", "program": "dft", "energy_above_hull_meV_per_atom": 12, "magnetic_order": "none"}, "notes_on_the_results": {"notes": ["The plasma frequency is 3.98 eV in the ab plane and 4.14 along c, with a root mean square of 4.03. On their own k-mesh, these sums have 0.19 states per eV and atom at the Fermi level.", "The resistivity times λ is 22.5 × 10⁻¹⁶ Ω m² in the ab plane and 22.3 along c, with a harmonic mean of 22.4."]}, "run_times": {"this_property": ["r²SCAN single point with band energies, 9 runs (19 atoms, 175 k-points): from 20 s (bands at 98 k-points) to 5.0 min (bands at 1,794 k-points) on 16 vCPUs, summing to 13 min.", "BoltzTraP2, band interpolation and Boltzmann transport, 5 runs (19 atoms): from 3 s (5 bands, 44 irreducible k-points) to 26 s (6 bands, 1,794 irreducible k-points) on 4 vCPUs (AMD EPYC), summing to 47 s.", "Together these used 3.6 vCPU-hours."]}}